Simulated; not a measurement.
{"formula": "Ti4Nb3Pd", "space_group": "Pmmm", "property": "orbital make-up of the electronic states", "method": {"name": "r²SCAN, with Löwdin's projections of the states", "program": "our DFT code", "known_error": "In our tests on 61 crystals, our DFT code and VASP agreed within 0.05 eV on a centre and 1 point on a share nine times in ten, but another choice of orbitals often changes a share by 10 to 60% of itself, and typically moves a centre by 0.1 eV, or by 0.3 for an early metal's d and 0.7 for a metal's p."}, "notes": ["Our DFT code projects the states on free atoms' orbitals, made orthogonal by Löwdin's method, and our own script averages over energy, so counts and shares are approximate.", "A shell's centre is the mean energy of the middle 80% of its filled states, over all its element's atoms, and its marks are the means around their 10% and 90% points. Its count includes its share of the bonds, so a formally empty shell has one too.", "Energies are from the Fermi level, and states are counted down to −12 eV, or −17 for Ti 3d and Nb 4d. A shell may have gaps between its marks, so its centre is a mean and needn't be a level. Weight in a distant band can pull a mark far out, and the centre too.", "Densities of states are of both spins, and are converged to about 5%, except beside narrow peaks and in dips. Those at the Fermi level are averaged over about 0.1 eV, so beside a steep edge they take in its tail.", "The rest of the states lies in shells that aren't named, such as most elements' outer s, or in no orbital, as between the atoms. Most metals' empty p shells aren't projected on, so their neighbours' counts and shares take in part of that weight."], "caution": "The crystal's structure or ground state is in some doubt; see the notes after the results.", "structure": {"cell": {"a": 3.25, "b": 4.544, "c": 9.152}, "sites": [["Ti", "1a", 0, 0, 0], ["Ti", "1c", 0, 0, 0.5], ["Ti", "2r", 0, 0.5, 0.2597], ["Nb", "1f", 0.5, 0.5, 0], ["Nb", "2s", 0.5, 0, 0.2509], ["Pd", "1h", 0.5, 0.5, 0.5]], "relaxed_in": "r²SCAN", "starting_structure": "a calculated one from the Alexandria database"}, "values": {"filled_shells": {"Ti 3d": {"electrons_per_atom": 2.8, "centre_eV": -1.35, "lower_mark_eV": -3.4, "upper_mark_eV": -0.2}, "Nb 4d": {"electrons_per_atom": 4.5, "centre_eV": -1.56, "lower_mark_eV": -3.2, "upper_mark_eV": -0.3}, "Pd 4d": {"electrons_per_atom": 9.2, "centre_eV": -3.97, "lower_mark_eV": -4.6, "upper_mark_eV": -2.5}}, "states_at_the_fermi_level_per_eV_per_atom": 1.33, "mean_states_per_eV_per_atom_in_ranges_from_the_fermi_level": {"−1.5 to 0 eV": 1.28, "−0.3 to 0 eV": 1.44, "0 to 0.3 eV": 1.2, "0 to 1.5 eV": 0.98}, "shares_at_the_fermi_level_percent": {"Ti 3d": 48, "Nb 4d": 35, "Pd 4d": 2, "the rest": 16}, "states_at_the_fermi_level_per_eV_per_atom_of_its_element": {"Ti 3d": 1.26, "Nb 4d": 1.24, "Pd 4d": 0.21}}, "ground_state": {"method": "r²SCAN", "program": "our DFT code", "energy_above_hull_meV_per_atom": 66, "magnetic_order": "antiferromagnetic"}, "notes_on_the_results": {"notes": ["Within 1.5 eV of the Fermi level the density of states, per eV and atom and averaged over about 0.1 eV, is highest (1.45) at −0.15 eV. It stays above half of that from −2.78 to +1.23 eV, which reaches beyond those 1.5 eV. Within 1.5 eV of the Fermi level it is lowest (0.58) at +1.35 eV.", "The remaining notes are on the crystal's structure and ground state.", "DFT often gives a metal weak moments that the real one lacks, so this one's may not be real."]}, "run_times": {"this_property": ["Our DFT code, r²SCAN single point with density of states (16 atoms, 192 k-points, 1,050-point k-mesh for the density of states, spin-polarised): 83 s on 16 vCPUs (AMD EPYC)."]}}